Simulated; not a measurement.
{"formula": "CaMoO4", "space_group": "I4_1/a", "property": "the elastic constants, and the bulk, shear and Young's moduli", "method": {"name": "small strains, starting from the crystal as relaxed in PBE+U (U = 4.38 eV on Mo)", "program": "our DFT code", "run_in": "PBE+U", "as_run": ["Our DFT code strained the relaxed crystal, in PBE+U."], "in_general": "The cell is strained slightly along each independent direction, its atoms are relaxed, and the elastic constants are read from the stresses, in the ground state's own method and magnetic order. The moduli are Hill's means for a dense polycrystal at 0 K. They say how a perfect crystal gives at first, and nothing of when it yields or breaks. Our DFT code, VASP or ABINIT gives the forces and stresses, and our own scripts fit the constants to them. Outside our DFT code they also relax the atoms, and they correct VASP's stress for its cutoff."}, "notes": ["Our DFT code strained the relaxed crystal, in PBE+U."], "values": {"bulk_modulus_in_GPa": 73, "shear_modulus_in_GPa": 34, "Young's_modulus_in_GPa": 88}, "structure": {"origin_choice": 2, "cell": {"a": 5.287, "c": 11.566}, "sites": [["Ca", "4a", 0, 0.25, 0.125], ["Mo", "4b", 0, 0.25, 0.625], ["O", "16f", 0.147, 0.0069, 0.7088]], "relaxed_in": "PBE+U (U = 4.38 eV on Mo)", "starting_structure": "a measured one from the Crystallography Open Database"}, "notes_on_the_results": {"notes": ["Elastic constants in GPa (atoms relaxed under strains of about 1%, x along a and y in the plane of a and b): C₁₁ = 129, C₁₂ = 51.9, C₁₃ = 45.8, C₃₃ = 111, C₄₄ = 30.0, C₆₆ = 37.0, C₁₆ = −9.4.", "A polycrystal, by Hill's mean: bulk modulus 72.7 GPa, shear modulus 33.9 GPa, Young's modulus 87.9 GPa, Poisson's ratio 0.30."]}, "run_times": {"this_calculation": ["Our DFT code, PBE+U relaxation in a fixed cell for the elastic constants, 4 runs (12 atoms, 128 k-points): from 12 s (5 steps) to 66 s (6 steps) on 16 vCPUs (Intel Xeon), summing to 2.2 min.", "Our DFT code, PBE+U relaxation in a fixed cell for the elastic constants (12 atoms, 128 k-points, 2 steps): 8 s on 4 vCPUs (Intel Xeon).", "Together these used 37 vCPU-minutes."]}}